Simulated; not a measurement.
{"formula": "Zr5Si3", "space_group": "P6_3/mcm", "property": "relaxed structure and ground state", "method": {"name": "PBE+D3", "program": "dft", "in_general": "The crystal is relaxed with density functional theory in a plane-wave PAW code, using PBE+D3, with spin. That is PBE, a GGA functional, with the D3(BJ) correction for dispersion forces. DFT starts from a learned potential's guess (PET-MAD or PET-OMat) where that lies near the starting structure, and from the starting structure too where the guess goes far. A few collinear magnetic orders are tried wherever a moment survives, and the relaxation keeps the starting symmetry unless such an order lowers it. All this is at 0 K, for perfectly ordered crystals, without zero-point energy, spin–orbit coupling or a Hubbard U."}, "values": {"volume_Å3_per_atom": 18.67, "density_g_per_cm3": 6.01, "formation_energy_eV_per_atom": -0.899, "band_gap_eV": 0.0, "magnetic_order": "none"}, "structure": {"cell": {"a": 7.918, "c": 5.501}, "sites": [["Zr", "4d", "1/3", "2/3", 0], ["Zr", "6g", 0.2519, 0, 0.25], ["Si", "6g", 0.6098, 0, 0.25]], "relaxed_in": "PBE+D3", "starting_structure": "a measured one from the Crystallography Open Database", "before_relaxation": {"space_group": "P6_3/mcm", "cell": {"a": 7.886, "c": 5.558}, "sites": [["Zr", "4d", "1/3", "2/3", 0], ["Zr", "6g", 0.25, 0, 0.25], ["Si", "6g", 0.61, 0, 0.25]]}}, "measured": ["Measured at an unlisted temperature: a = 7.886 Å and c = 5.558 Å (Monatshefte für Chemie 84, 677, 1953; COD 1540890). The relaxed volume is 0.2% smaller. In the measured cell, the relaxed fractional coordinates put every atom within 0.02 Å of its measured place."], "notes_on_the_results": {"notes": ["Relaxed Zr₅Si₃: space group P6_3/mcm, 16 atoms in the primitive cell, 18.67 Å³ per atom, 6.01 g/cm³", "Neighbours: Zr1 has 8 Zr (2 at 2.75 and 6 at 3.31 Å) and 6 Si at 2.81 Å. Zr2 has 5 Si (2 at 2.71, 1 at 2.83 and 2 at 2.96 Å) and 10 Zr (4 at 3.31, 4 at 3.40 and 2 at 3.46 Å). Si has 9 Zr at 2.71 to 2.96 Å. The shortest Si–Si distance is 3.25 Å.", "Formation energy: −0.899 eV per atom, from hcp Zr (space group P6_3/mmc) and Si (space group Fd-3m).", "Magnetism: no moments. No lower state came from starting with parallel or opposed spins.", "Band gap (PBE+D3): none, so it is a metal. The density of states at the Fermi level, averaged over about 0.1 eV, is 0.39 per eV per atom."]}, "run_times": {"this_calculation": ["PBE+D3 single point, 11 runs (16 atoms): from 3 s (175 k-points, light settings) to 32 s (175 k-points, spin-polarised, light settings) on 4 vCPUs (AMD EPYC), summing to 2.5 min.", "PBE+D3 single point, 2 runs (32 atoms, spin-polarised, light settings): 18 s (126 k-points) and 72 s (100 k-points) on 16 vCPUs.", "PBE+D3 relaxation (16 atoms, 175 k-points, 5 steps): 11 s on 16 vCPUs (AMD EPYC).", "PBE+D3 single point with band energies (16 atoms, 175 k-points, bands at 96 k-points): 7 s on 16 vCPUs (AMD EPYC).", "s-dftd3, D3 dispersion energies at several volumes (16 atoms): 1 s on 4 vCPUs (Intel Xeon).", "Together these used 39 vCPU-minutes."]}}